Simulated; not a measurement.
{"film": "amorphous InGaZnO₄ (cooled at 270 K/ps)", "defect": "one added H", "method": "Plane-wave PAW DFT in VASP 6.6.1, with the potentials In_d, Ga_d_GW, Zn, O and H, at 450 eV, in a periodic amorphous cell of about 72 metal atoms, made self-consistent at the one k-point (¼, ¼, ¼). Each run begins with a rough one in PBEsol, which in a charged cell gives a BRMIX warning, as it starts from neutral atoms. Every run is a single point at a structure that r²SCAN relaxed in our DFT code, in a cell that a learned potential had quenched. A defect's structure is a minimum from a search about one site. It needn't be the lowest there, nor its charge the stable one. The cell has one defect for about 100 O, and a uniform background cancels any charge. Its O are matched to the perfect film's by the least movement, which also names any vacant site, and a distance from the defect is from the nearest of that site and its H. r²SCAN and LAK are meta-GGAs, and HSE06 is a screened hybrid. A shift is a core electron's binding energy, as XPS sees it, less its element's mean in the perfect cell. An initial-state shift has no hole, and is that of the depth of r²SCAN's 1s level, for the metals too. A shift with the hole comes from the cost in total energy of taking an electron from one atom's O 1s, In 3d, Ga 2p or Zn 2p shell and out of the cell, while the valence electrons relax, without spin, and the atoms and the other core electrons are held. That cost less the 1s level's depth is set against its mean over eight O, or two atoms of that metal, drawn at random from the perfect cell, and the difference is added to the initial-state shift. A defect's cell is aligned with the perfect one on the levels of the half of the atoms that lie furthest from the defect. The atoms described are any hydroxyl's O, the nearest metal to any H on metal and, where electrons are trapped, the nearby metal or pair of metals whose spheres gain most s electrons in r²SCAN. Beside an H, those must also match the metals that hold the electrons in our DFT code. If that leaves no O or no metal, the most changed one is added, which is that within 4 Å whose 1s level the defect moves most, up or down. In, Ga and Zn count as bonded to O within 2.65, 2.35 and 2.5 Å, and to H within 2.45, 2.2 and 2.25, and H to O within 1.3.", "film's_making": "The film is modelled by 8 cubic, periodic and stoichiometric cells of 168 atoms, with no surface and no hydrogen of their own. A learned potential cooled each from a melt, at 270 K/ps from 1,900 to 700 K, at no pressure. r²SCAN relaxed the cells to zero pressure, though a cube keeps a shear stress of about 1 GPa, and aged them: it put a vacancy (neutral, and +2) or a proton at each O, or a hydride beside each metal atom, relaxed, undid that and relaxed again, and kept any form that was over 0.04 eV lower with no O–O or metal–metal bond. A wider search can still find lower ones. A sputtered or ALD film isn't made so, and its structure may differ.", "known_errors": "An initial-state shift can have the wrong sign beside a defect: in our first 450 or so defects, r²SCAN's hole added 0.4 to 1.0 eV at a hydroxyl, and took 0.3 to 1.0 eV from a metal with trapped electrons, 0.2 ± 0.1 from a hydride's metal and 0.1 ± 0.2 from an O beside a vacancy. Beside a charged defect that was alone, with no free carriers, the shifts would be roughly 0.2 eV higher for each positive charge and lower for each negative one, which can be 100% of them, and that isn't added. The few drawn atoms leave the zero of the shifts with a hole unsure by about 0.04 eV, or 8% of a shift of 0.5 eV. In five defects' cells, a cutoff of 600 eV or four k-points moved r²SCAN's shifts by at most 0.01 eV, or 2% of their mean size. Between gases, such shifts were within about 5% of those of PySCF with all electrons, though each metal had only two or three gases. No larger cell was tried, and no second code has repeated a film.", "lab_check": "Against hydroxyls' measured O 1s shifts in eight crystalline hydroxides and oxyhydroxides, r²SCAN's were 14% (0.16 eV) off on average, mostly too small, which passes our bar of 25%. LAK's and HSE06's were 12% off. In amorphous InGaZnO₄, ZnGa₂O₄ and ZnAl₂O₄, seven separations of O 1s from a metal's line, less the same in that metal's own oxide, were 92% (0.23 eV) off in r²SCAN, which misses that bar, though the sources themselves scatter by 0.1 to 0.3 eV. The shifts of metal–metal bonds in GaSe and InSe had the right sign and were 33% too small, but are too few for a test. No shift at a vacancy or a hydride was checked.", "series": "XPS shifts: added H atoms in amorphous InGaZnO₄ (cooled at 270 K/ps)", "cell": {"name": "cell 7, site 73", "atoms_with_no_defect": "In24 Ga24 Zn24 O96", "side_Å": 12.9, "film's_density_g/cm³": 5.75}, "charge": "+1", "hydrogen_is": "a hydroxyl", "atoms_within_4_Å_of_the_defect_or_described_below,_by_their_numbers_in_this_cell,_xyz_in_Å": "H 168: 0.00 0.00 0.00; O 165: 0.22 0.58 -0.75; O 117: -1.35 1.40 1.57; Zn 60: -2.17 1.51 -0.11; In 3: 0.40 -0.67 -2.53; In 10: 2.02 1.70 -0.39; O 143: -0.43 -2.27 -1.36; O 105: -1.57 -1.86 1.27; O 89: 2.96 0.26 0.80; O 157: 1.15 -1.28 2.69; Ga 42: -0.09 2.55 2.19; Ga 28: -0.61 -1.89 2.78; O 128: 2.13 -1.83 -2.00; O 109: 1.38 2.95 1.15; Ga 32: -1.74 -3.05 -0.28; In 12: 2.74 -1.77 1.45; Ga 24: 1.14 -3.23 -1.29; O 116: -3.34 0.68 -1.33; O 150: -1.33 0.10 -3.47; Zn 54: -2.36 0.75 3.13", "atoms": [{"line": "O 1s of atom 165", "is": "a hydroxyl's O", "neighbours_(and_how_many_O_each_metal_has)": "In at 2.15 Å (5 O), In at 2.19 Å (6 O); H at 0.972 Å", "from_the_defect_Å": 0.97, "in_the_perfect_film": "Zn at 1.99 Å (4 O), In at 2.03 Å (4 O), In at 2.09 Å (6 O)", "moved_from_there_Å": 0.35, "initial-state_shift_in_r²SCAN_eV": 1.03, "of_which_the_change_from_the_perfect_film_eV": 1.54, "shift_with_the_hole_eV": {"r²SCAN": 1.73, "LAK": 1.88, "HSE06": 1.78}}, {"line": "Zn 2p of atom 60", "is": "the most changed metal within 4 Å", "neighbours": "O at 1.88, 1.88 and 2.00 Å; nearest metal Ga at 3.11 Å", "from_the_defect_Å": 2.64, "in_the_perfect_film": "O at 1.93, 1.95, 1.99 and 2.12 Å; nearest metal Ga at 3.22 Å", "moved_from_there_Å": 0.37, "initial-state_shift_in_r²SCAN_eV": 0.51, "of_which_the_change_from_the_perfect_film_eV": 0.85, "shift_with_the_hole_eV": {"r²SCAN": 0.51, "LAK": 0.53, "HSE06": 0.54}}], "other_atoms_within_4_Å": {"columns": "the atom (and its neighbours), its distance from the defect in Å, its initial-state shift in r²SCAN, and the change in that from the perfect film, in eV", "rows": ["O 117 (GaZn2) 2.50 -0.04 0.46", "In 3 (6 O) 2.65 -0.21 0.24", "In 10 (5 O, was 4 O) 2.67 0.45 0.39", "O 143 (InGa2) 2.68 0.07 0.11", "O 105 (Ga3) 2.75 -0.34 0.08", "O 89 (In2Ga) 3.07 0.44 -0.03", "O 157 (InGaZn) 3.19 0.26 -0.01", "Ga 42 (4 O) 3.36 0.14 0.18", "Ga 28 (4 O) 3.42 -0.23 0.00", "O 128 (InGa2) 3.45 0.43 0.04", "O 109 (In2Ga) 3.45 0.59 0.13", "Ga 32 (5 O) 3.53 -0.24 0.03", "In 12 (5 O) 3.57 0.45 -0.05", "Ga 24 (4 O) 3.66 0.31 0.01", "O 116 (GaZn2) 3.66 0.08 0.33", "O 150 (In2GaZn) 3.71 0.18 0.11", "Zn 54 (4 O) 3.99 -0.13 0.14"]}, "initial-state_shifts_in_r²SCAN_of_the_cell's_95_O_other_than_a_hydroxyl's": {"mean_change_from_the_perfect_film_of_the_9_within_4_Å_eV": 0.14, "greatest_eV": {"here": 0.74, "at_the_same_sites_in_the_perfect_film": 0.7}, "number_over_+0.8_eV": {"here": 0, "at_the_same_sites_in_the_perfect_film": 0}}, "rough_addition_to_the_shifts_beside_the_defect_if_it_were_alone,_with_no_background_or_free_carriers,_as_a_point_charge_in_the_film's_calculated_static_permittivity_eV": 0.21, "mean_seconds_for_one_hole_on_16_vCPUs,_with_the_last_two_starting_from_r²SCAN's_orbitals": {"the start in PBEsol": 236, "r²SCAN": 384, "LAK": 450, "HSE06": 3184}, "run_times": ["r²SCAN ground state, with core levels and field gradients, in VASP, 2 runs (168 to 169 atoms): 617 to 680 s each on 16 vCPUs (AMD EPYC, Intel Xeon).", "single points with a core hole in r²SCAN, then LAK, then HSE06, in VASP, 2 runs (169 atoms): 3,377 to 5,135 s each on 16 vCPUs (AMD EPYC, Intel Xeon).", "LAK ground state, with core levels and field gradients, in VASP (169 atoms): 823 s on 16 vCPUs (AMD EPYC).", "HSE06 ground state, with core levels and field gradients, in VASP (169 atoms): 6,076 s on 16 vCPUs (AMD EPYC)."]}